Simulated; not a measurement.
{"formula": "ZrTiO4", "space_group": "P1", "property": "electronic permittivity and Born charges", "method": {"name": "HSE06 perturbation theory, with the ions held, on the structure from r²SCAN", "program": "dft", "known_error": "In our tests of HSE06 on 19 crystals without moments, the electronic permittivity was typically 2% from the measured one, and at worst 35% too low."}, "notes": ["The indices and the reflectance, at normal incidence, hold well below the gap and above the vibrations, and the polarisability is by Clausius and Mossotti's relation. A single permittivity is a mean over directions, and the single index and the reflectance follow from the mean electronic permittivity. The principal indices are listed lowest first, and the birefringence is their spread.", "Tensors have x along a and y in the plane of a and b, and a Born tensor is that of the atom at its site's listed position, with a row for each direction of the field. An element's sites are numbered in the structure's order.", "The structure's stability wasn't tested in HSE06.", "The remaining notes are on the crystal's structure and ground state.", "In a wide-gap oxide of Ti, V, Nb, Ta, Mo or W, the gap in r²SCAN is typically 0 to 15% below the measured edge of absorption, by our tests."], "values": {"electronic_permittivity": 5.09, "refractive_index": 2.26, "principal_refractive_indices": [2.18, 2.277, 2.307], "birefringence": 0.128, "reflectance_below_the_gap": 0.149, "electronic_polarisability_Å3_per_formula_unit": 9.07, "electronic_permittivity_tensor": [[5.29, 0.04, 0.06], [0.04, 4.76, -0.03], [0.06, -0.03, 5.21]], "born_charges_e": [{"site": "Zr1", "mean": 5.58, "tensor": [[5.69, 0.09, -0.26], [0.1, 5.25, -0.17], [-0.68, -0.11, 5.8]]}, {"site": "Zr2", "mean": 5.49, "tensor": [[5.83, 0.24, -0.21], [0.31, 5.01, 0.04], [-0.06, -0.1, 5.64]]}, {"site": "Zr3", "mean": 5.37, "tensor": [[5.54, -0.19, 0.42], [-0.55, 4.92, 0.21], [0.47, 0.01, 5.66]]}, {"site": "Zr4", "mean": 5.61, "tensor": [[5.72, -0.04, -0.27], [0.56, 5.01, 0.13], [0.04, 0.08, 6.09]]}, {"site": "Ti1", "mean": 5.51, "tensor": [[6.09, 0, 0.22], [0.36, 4.95, -0.3], [0.67, -0.14, 5.51]]}, {"site": "Ti2", "mean": 5.34, "tensor": [[5.76, 0.28, 0.3], [0.01, 4.9, 0.02], [0.24, 0.16, 5.35]]}, {"site": "Ti3", "mean": 5.32, "tensor": [[5.57, 0.23, 0.36], [-0.2, 4.85, 0.27], [-0.13, 0.01, 5.54]]}, {"site": "Ti4", "mean": 5.67, "tensor": [[6.13, -0.14, -0.04], [-0.09, 5.11, -0.45], [-0.02, -0.17, 5.77]]}, {"site": "O1", "mean": -2.81, "tensor": [[-2.56, 0.92, -1.08], [0.91, -2.54, -0.14], [-0.95, -0.29, -3.32]]}, {"site": "O2", "mean": -2.65, "tensor": [[-2.73, 0.55, 0.82], [0.45, -2.77, -0.63], [0.66, -0.49, -2.44]]}, {"site": "O3", "mean": -2.87, "tensor": [[-3.25, 1.17, -1.57], [1.12, -2.29, 0.27], [-1.5, 0.2, -3.08]]}, {"site": "O4", "mean": -2.77, "tensor": [[-2.84, -0.9, -1.01], [-0.86, -2.6, 0.03], [-1.17, 0.07, -2.87]]}, {"site": "O5", "mean": -2.72, "tensor": [[-3.0, 0.21, 0.89], [0.11, -2.38, 0.09], [0.92, 0.11, -2.78]]}, {"site": "O6", "mean": -2.74, "tensor": [[-2.85, -0.68, 1.21], [-0.62, -2.21, 0.05], [1.12, 0, -3.15]]}, {"site": "O7", "mean": -2.72, "tensor": [[-2.93, -0.77, -0.7], [-0.65, -2.85, -0.36], [-0.5, -0.31, -2.38]]}, {"site": "O8", "mean": -2.74, "tensor": [[-2.75, -0.71, 1.33], [-0.71, -2.36, -0.4], [1.27, -0.41, -3.12]]}, {"site": "O9", "mean": -2.69, "tensor": [[-2.76, 0.61, 0.85], [0.55, -2.28, 0.48], [1.02, 0.59, -3.03]]}, {"site": "O10", "mean": -2.73, "tensor": [[-2.64, -0.89, 0.97], [-0.99, -2.54, -0.17], [1.01, -0.19, -3.0]]}, {"site": "O11", "mean": -2.77, "tensor": [[-3.19, -1.2, 1.33], [-1.24, -2.52, 0.23], [1.22, 0.22, -2.61]]}, {"site": "O12", "mean": -2.69, "tensor": [[-2.98, 0.44, 0.72], [0.39, -2.37, 0.02], [0.7, 0.11, -2.73]]}, {"site": "O13", "mean": -2.74, "tensor": [[-2.95, -1.1, -0.95], [-1.12, -2.66, -0.1], [-1.18, -0.06, -2.63]]}, {"site": "O14", "mean": -2.71, "tensor": [[-2.89, 1.24, -1.1], [1.3, -2.57, 0.31], [-1.01, 0.21, -2.66]]}, {"site": "O15", "mean": -2.8, "tensor": [[-3.01, -0.54, -1.07], [-0.49, -2.43, 0.51], [-1.11, 0.55, -2.97]]}, {"site": "O16", "mean": -2.74, "tensor": [[-2.99, 1.16, -1.15], [1.35, -2.62, 0.07], [-1.02, -0.06, -2.61]]}]}, "measured": ["Measured on ZrTiO4 (Pbcn): refractive index 2.2 (film, at 500 nm)."], "structure": {"cell": {"a": 4.911, "b": 5.388, "c": 10.003, "alpha": 94.71, "beta": 92.35, "gamma": 91.24}, "sites": [["Zr", "1a", 0, 0, 0], ["Zr", "1a", 0.0195, 0.0175, 0.5007], ["Zr", "1a", 0.4355, 0.5023, 0.0041], ["Zr", "1a", 0.9476, 0.5771, 0.7197], ["Ti", "1a", 0.4733, 0.4774, 0.4781], ["Ti", "1a", 0.4937, 0.1166, 0.7422], ["Ti", "1a", 0.521, 0.0763, 0.2339], ["Ti", "1a", 0.9761, 0.5894, 0.2366], ["O", "1a", 0.1769, 0.6933, 0.8917], ["O", "1a", 0.177, 0.332, 0.1395], ["O", "1a", 0.2146, 0.665, 0.3951], ["O", "1a", 0.2295, 0.8802, 0.6532], ["O", "1a", 0.237, 0.3634, 0.6153], ["O", "1a", 0.2344, 0.1975, 0.8783], ["O", "1a", 0.2722, 0.8297, 0.145], ["O", "1a", 0.3112, 0.1639, 0.3842], ["O", "1a", 0.6568, 0.1758, 0.0735], ["O", "1a", 0.6657, 0.4201, 0.8334], ["O", "1a", 0.7102, 0.411, 0.3192], ["O", "1a", 0.7238, 0.2316, 0.594], ["O", "1a", 0.7392, 0.7099, 0.556], ["O", "1a", 0.7397, 0.9183, 0.8191], ["O", "1a", 0.7855, 0.6845, 0.081], ["O", "1a", 0.7993, 0.9164, 0.3145]], "relaxed_in": "r²SCAN", "starting_structure": "a calculated one from the Alexandria database"}, "ground_state": {"method": "r²SCAN", "program": "dft", "energy_above_hull_meV_per_atom": 21, "magnetic_order": "none"}, "notes_on_the_results": {"notes": ["The remaining notes are on the crystal's structure and ground state.", "Another structure of this formula, one from Alexandria in space group P2/c, lies 17 meV per atom below the crystal."]}, "run_times": {"this_property": ["HSE06 single point (24 atoms, 12 k-points): 18 s on 16 vCPUs (AMD EPYC).", "HSE06 DFPT permittivity and Born charges with their ground state (24 atoms, 12 k-points, further k-points of its own for the field's response): 1.8 min on 16 vCPUs (AMD EPYC).", "Together these used 34 vCPU-minutes."]}}